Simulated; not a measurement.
{"material": "amorphous SiO₂/largely crystalline HfO₂ with an oxide layer of 75% Zr and 25% Sn", "family": "dipole layers between amorphous silica and largely crystalline hafnia", "design": {"dopant": "Zr", "codopant": "Sn", "share": 25}, "added_cations_1e14_per_cm2": {"Sn": 1.81, "Zr": 5.44}, "method": "Learned potentials made this structure. NEP89 quenched the two films, and PET-MAD relaxed them, and then, with every mass set to 25 u, melted the middle of the stack at 5000 K, held it at 3200 K for 4.5 ps, cooled it to 1400 K in 9 ps and then to 100 K, and relaxed it. r²SCAN at 500 eV (PAW, Γ point, dipole correction) then relaxed it for up to 12 steps, towards 0.12 eV/Å. Atoms tagged 0 stayed where the potentials put them, and those tagged 2 moved as one body. The undoped stacks' and crystalline oxides' values were calculated beforehand in the DFT code, with the same PAW files. A threshold shift is the vacuum step of a blank, which is the same stack with a layer of HfO₂, less this stack's.", "check_against_measurements": "This method missed its check: for six elements, differences between mean shifts were 0.32 V off, where 0.25 was allowed and predicting no change gives 0.44. That supports a large change's direction, and not its size. The other quantities are unchecked. No measured shift was compared for Sn. No measured shift was compared for Zr.", "limits": "There is no silicon channel, gate metal or fixed charge, and the layer was put at the interface by hand. The potentials have no explicit long-range electrostatics. PET-MAD's energies favour large dipoles more than r²SCAN's do, so it probably exaggerates differences between layers. The slab's free faces can set its gap. The melt's height is fixed by an assumed volume for each oxide, which the added thickness mostly repeats.", "note": "This is one small glass. Its step scatters from glass to glass by 0.6 to 1.2 V, depending on the layer, so only the mean of many is a prediction. A state's shares are as the DFT code divides it among the atoms, and another division would give other shares.", "zero_of_the_shifts": "The blank only adds HfO₂ to HfO₂, which should shift nothing, yet its vacuum step lies 0.26 ± 0.05 V from that of the stack with no layer, for an unknown cause. So the zero of these shifts is unsure by about that much, and those from the blank were mostly more negative than the measured ones. This layer's mean shift is negative from the blank and positive from the stack with no layer, so the calculation doesn't show which way it moves a threshold.", "threshold_shift_of_all_cells_V": {"mean": -0.15, "standard_error": 0.069, "cells": 124, "mean_from_the_stack_with_no_layer": 0.107}, "r2SCAN": {"vacuum_step_hafnia_less_silica_eV": 0.02, "slab_gap_eV": 2.586, "highest_filled_state_shares": {"Si": 0.0, "O": 0.95, "Hf": 0.05, "Zr": 0.01, "Sn": 0.0}, "lowest_empty_state_shares": {"Si": 0.02, "O": 0.55, "Hf": 0.05, "Zr": 0.09, "Sn": 0.29}, "threshold_shift_V": -1.287, "largest_force_left_eV_per_angstrom": 0.107, "dopants": {"Sn": {"effective_coordination_number": 4.61, "oxygen_bond_angstrom": 1.993, "share_of_its_oxygens_on_Si": 0.4, "share_of_its_oxygens_on_Hf": 0.3}, "Zr": {"effective_coordination_number": 5.69, "oxygen_bond_angstrom": 2.092, "share_of_its_oxygens_on_Si": 0.21, "share_of_its_oxygens_on_Hf": 0.66}}, "Si_O_Si_bridges": 43, "oxygens_on_one_Si": 10, "O_O_bonds": 0}, "structure_from_the_learned_potentials": {"cell_angstrom": [10.5, 10.5, 29.0], "elements": "Si O Si O O O O O O Si O O Si O O O Si O O O Si O O O Si O O O O O Si O Si Si Si Si Si Si O O O O O Si Si O O O Si O O Si O Si Si O O Si O Si O O O O Si O O O O O Si O O O O Hf O O O O Hf O O Hf O Hf Hf O O O O O Hf O Hf O Hf O Hf Hf Hf O Hf O Hf O Hf O Hf O O Hf O O Hf O Hf O O O O O O Hf Hf Hf Hf O O O O Hf O O O O O O O O O Hf O O O O O Zr Zr O O O Sn O O O Zr Zr O O O O Zr O O O Sn Zr", "tags": "110101100111101110000000111110101111000111001001001010011001101110010001122221121222121211112112111212122211222112112211121112211222222211112212111111111111111111111111", "positions_angstrom": [[0.733, 4.098, 12.14], [8.789, 1.772, 12.985], [9.562, 9.841, 6.393], [8.825, 6.447, 12.832], [8.583, 8.67, 5.785], [1.1, 2.425, 11.983], [2.12, 2.461, 15.236], [3.155, 3.699, 7.948], [9.185, 4.072, 5.688], [3.531, 5.392, 11.399], [3.621, 8.682, 10.102], [10.427, 0.584, 10.607], [7.85, 7.92, 9.608], [2.905, 9.26, 7.681], [1.044, 8.914, 9.626], [5.865, 3.294, 9.905], [2.512, 9.515, 9.283], [1.441, 1.63, 7.384], [7.373, 2.01, 5.868], [2.531, 6.176, 7.398], [7.741, 3.559, 6.319], [5.068, 5.57, 7.678], [2.299, 7.861, 5.458], [6.284, 1.317, 8.139], [1.235, 1.527, 10.555], [1.234, 2.862, 9.643], [8.948, 9.097, 9.696], [4.595, 4.276, 11.93], [7.242, 10.419, 11.922], [8.574, 0.166, 7.41], [6.47, 9.002, 12.163], [7.752, 3.458, 7.975], [3.679, 8.355, 11.702], [6.98, 2.494, 9.04], [6.031, 3.77, 11.449], [7.741, 1.414, 11.769], [7.122, 0.737, 6.883], [2.515, 6.272, 5.781], [0.587, 4.054, 7.404], [2.283, 8.594, 12.386], [6.48, 2.416, 12.362], [3.527, 5.507, 9.799], [2.121, 0.061, 5.48], [1.067, 1.28, 5.815], [8.662, 5.631, 11.456], [4.037, 5.784, 5.304], [10.129, 0.573, 5.481], [2.44, 0.564, 9.968], [3.575, 5.255, 8.233], [0.416, 9.106, 6.905], [7.266, 4.776, 11.607], [7.108, 8.424, 6.484], [9.94, 4.605, 11.294], [5.492, 5.781, 6.118], [1.964, 9.177, 6.355], [6.728, 8.167, 10.777], [4.88, 9.268, 12.296], [1.657, 3.068, 8.12], [7.347, 8.009, 8.044], [2.439, 3.947, 15.808], [8.531, 6.5, 10.07], [6.373, 9.893, 6.325], [4.058, 6.794, 11.958], [2.036, 4.98, 11.83], [10.289, 9.443, 10.505], [0.985, 2.749, 5.106], [1.237, 5.369, 5.233], [7.96, 1.894, 10.236], [6.233, 7.219, 5.852], [6.572, 4.59, 5.792], [0.334, 4.105, 5.803], [6.884, 8.359, 13.593], [8.746, 1.229, 17.969], [2.29, 8.184, 22.074], [0.527, 3.251, 23.889], [4.038, 7.07, 22.36], [5.784, 5.664, 21.875], [0.466, 1.486, 20.168], [3.949, 1.616, 20.2], [7.543, 0.444, 23.825], [5.569, 10.424, 19.749], [4.035, 3.255, 23.887], [0.533, 0.442, 23.831], [4.032, 1.819, 22.362], [5.81, 1.444, 18.377], [0.538, 7.068, 22.367], [5.78, 5.275, 16.352], [7.53, 3.253, 23.885], [5.934, 3.97, 18.025], [9.598, 9.102, 14.689], [9.322, 9.283, 18.091], [3.896, 4.29, 19.592], [9.281, 4.403, 23.462], [1.485, 0.429, 13.842], [5.769, 5.485, 19.768], [2.277, 0.407, 21.877], [9.324, 0.267, 19.773], [10.298, 6.552, 15.474], [4.202, 2.688, 18.425], [2.28, 4.402, 23.462], [2.202, 0.296, 19.664], [5.782, 2.935, 22.067], [7.572, 8.01, 18.526], [4.031, 5.694, 23.828], [0.528, 1.817, 22.36], [4.045, 8.502, 23.889], [5.54, 8.892, 16.056], [7.542, 4.274, 20.068], [5.784, 4.404, 23.456], [7.538, 8.503, 23.886], [5.789, 8.187, 22.065], [1.753, 6.65, 15.918], [0.604, 6.878, 20.261], [9.282, 5.663, 21.881], [2.305, 5.589, 19.779], [1.672, 9.663, 17.81], [9.292, 9.655, 23.458], [9.292, 8.185, 22.073], [6.264, 6.431, 18.029], [2.7, 1.451, 17.853], [7.463, 6.84, 20.224], [0.543, 8.5, 23.894], [1.062, 4.49, 16.558], [9.539, 4.745, 16.244], [9.39, 5.298, 19.766], [7.534, 1.819, 22.356], [5.791, 9.652, 23.457], [9.352, 6.753, 18.304], [3.807, 9.602, 19.806], [5.786, 0.41, 21.875], [7.53, 5.696, 23.834], [7.538, 7.07, 22.361], [4.035, 0.444, 23.83], [2.28, 2.931, 22.077], [9.287, 0.41, 21.87], [2.275, 5.659, 21.879], [7.615, 8.51, 16.261], [7.698, 1.586, 20.294], [4.098, 6.69, 20.246], [1.959, 6.735, 17.929], [0.532, 5.692, 23.839], [2.29, 9.653, 23.462], [7.484, 9.527, 19.885], [9.281, 2.937, 22.068], [4.083, 10.191, 15.779], [8.96, 4.113, 17.993], [0.072, 0.815, 15.883], [0.316, 2.039, 14.193], [0.492, 8.137, 18.652], [2.726, 5.268, 14.877], [7.241, 0.678, 15.384], [0.675, 4.436, 19.697], [0.818, 9.106, 13.573], [7.746, 5.738, 15.707], [1.792, 8.533, 15.268], [5.818, 9.137, 17.987], [7.518, 2.738, 18.682], [8.441, 7.409, 14.563], [3.748, 3.952, 16.773], [6.044, 3.74, 15.034], [10.125, 8.888, 11.999], [4.911, 7.039, 15.823], [8.869, 10.382, 16.347], [0.52, 9.501, 20.085], [0.376, 4.033, 13.705], [9.07, 3.038, 15.296], [7.332, 2.424, 14.475], [2.229, 0.247, 16.18]]}, "structure_after_r2SCAN": {"cell_angstrom": [10.5, 10.5, 29.0], "elements": "Si O Si O O O O O O Si O O Si O O O Si O O O Si O O O Si O O O O O Si O Si Si Si Si Si Si O O O O O Si Si O O O Si O O Si O Si Si O O Si O Si O O O O Si O O O O O Si O O O O Hf O O O O Hf O O Hf O Hf Hf O O O O O Hf O Hf O Hf O Hf Hf Hf O Hf O Hf O Hf O Hf O O Hf O O Hf O Hf O O O O O O Hf Hf Hf Hf O O O O Hf O O O O O O O O O Hf O O O O O Zr Zr O O O Sn O O O Zr Zr O O O O Zr O O O Sn Zr", "tags": "110101100111101110000000111110101111000111001001001010011001101110010001122221121222121211112112111212122211222112112211121112211222222211112212111111111111111111111111", "positions_angstrom": [[0.759, 4.144, 12.066], [8.868, 1.79, 12.871], [9.562, 9.841, 6.393], [8.832, 6.458, 12.673], [8.583, 8.67, 5.785], [1.143, 2.471, 11.936], [2.271, 2.494, 14.964], [3.155, 3.699, 7.948], [9.185, 4.072, 5.688], [3.583, 5.404, 11.394], [3.734, 8.7, 10.032], [10.477, 0.562, 10.578], [7.9, 7.905, 9.575], [2.905, 9.26, 7.681], [1.114, 8.9, 9.597], [5.844, 3.265, 9.871], [2.572, 9.52, 9.282], [1.441, 1.63, 7.384], [7.373, 2.01, 5.868], [2.531, 6.176, 7.398], [7.741, 3.559, 6.319], [5.068, 5.57, 7.678], [2.299, 7.861, 5.458], [6.284, 1.317, 8.139], [1.276, 1.518, 10.553], [1.243, 2.845, 9.63], [9.017, 9.066, 9.62], [4.634, 4.272, 11.911], [7.329, 10.421, 11.822], [8.574, 0.166, 7.41], [6.545, 9.031, 12.115], [7.752, 3.458, 7.975], [3.78, 8.357, 11.63], [6.982, 2.493, 9.025], [6.055, 3.74, 11.412], [7.806, 1.423, 11.69], [7.122, 0.737, 6.883], [2.515, 6.272, 5.781], [0.587, 4.054, 7.404], [2.345, 8.564, 12.232], [6.517, 2.378, 12.278], [3.549, 5.52, 9.79], [2.121, 0.061, 5.48], [1.067, 1.28, 5.815], [8.688, 5.6, 11.333], [4.037, 5.784, 5.304], [10.129, 0.573, 5.481], [2.492, 0.564, 9.972], [3.575, 5.255, 8.233], [0.416, 9.106, 6.905], [7.315, 4.721, 11.5], [7.108, 8.424, 6.484], [9.991, 4.611, 11.168], [5.492, 5.781, 6.118], [1.964, 9.177, 6.355], [6.807, 8.152, 10.762], [4.952, 9.296, 12.234], [1.657, 3.068, 8.12], [7.347, 8.009, 8.044], [2.597, 3.979, 15.531], [8.55, 6.456, 9.945], [6.373, 9.893, 6.325], [4.171, 6.803, 11.911], [2.073, 5.021, 11.796], [10.342, 9.418, 10.449], [0.985, 2.749, 5.106], [1.237, 5.369, 5.233], [8.014, 1.908, 10.161], [6.233, 7.219, 5.852], [6.572, 4.59, 5.792], [0.334, 4.105, 5.803], [6.944, 8.44, 13.569], [8.874, 1.263, 17.708], [2.424, 8.208, 21.794], [0.662, 3.275, 23.609], [4.173, 7.095, 22.081], [5.919, 5.688, 21.595], [0.605, 1.509, 19.877], [4.093, 1.657, 19.913], [7.678, 0.468, 23.546], [5.72, 10.468, 19.463], [4.169, 3.279, 23.608], [0.668, 0.466, 23.552], [4.167, 1.844, 22.083], [5.96, 1.497, 18.093], [0.673, 7.092, 22.088], [5.893, 5.328, 16.108], [7.665, 3.278, 23.605], [6.073, 4.02, 17.757], [9.723, 9.133, 14.539], [9.474, 9.317, 17.854], [4.022, 4.326, 19.3], [9.416, 4.427, 23.182], [1.558, 0.458, 13.571], [5.891, 5.519, 19.502], [2.412, 0.431, 21.598], [9.474, 0.305, 19.515], [10.46, 6.589, 15.221], [4.348, 2.72, 18.152], [2.415, 4.427, 23.183], [2.357, 0.318, 19.407], [5.917, 2.959, 21.788], [7.689, 8.041, 18.264], [4.166, 5.718, 23.549], [0.663, 1.841, 22.08], [4.18, 8.527, 23.609], [5.717, 8.947, 15.734], [7.672, 4.308, 19.8], [5.918, 4.428, 23.177], [7.673, 8.527, 23.607], [5.924, 8.211, 21.786], [1.928, 6.66, 15.666], [0.728, 6.902, 19.98], [9.416, 5.687, 21.602], [2.441, 5.612, 19.511], [1.854, 9.675, 17.574], [9.426, 9.68, 23.178], [9.427, 8.209, 21.794], [6.369, 6.483, 17.763], [2.858, 1.48, 17.575], [7.601, 6.866, 19.942], [0.678, 8.524, 23.615], [1.23, 4.52, 16.296], [9.691, 4.771, 16.02], [9.537, 5.334, 19.499], [7.669, 1.843, 22.076], [5.926, 9.677, 23.178], [9.494, 6.77, 18.004], [3.966, 9.64, 19.544], [5.921, 0.435, 21.595], [7.664, 5.72, 23.555], [7.673, 7.094, 22.082], [4.17, 0.468, 23.551], [2.414, 2.955, 21.797], [9.422, 0.434, 21.591], [2.41, 5.683, 21.599], [7.781, 8.505, 16.073], [7.832, 1.614, 20.014], [4.234, 6.717, 19.964], [2.095, 6.759, 17.66], [0.667, 5.716, 23.56], [2.425, 9.677, 23.183], [7.617, 9.558, 19.607], [9.416, 2.962, 21.789], [4.235, 10.225, 15.48], [9.149, 4.125, 17.763], [0.238, 0.813, 15.703], [0.424, 2.059, 14.072], [0.635, 8.163, 18.391], [2.864, 5.28, 14.568], [7.31, 0.612, 15.188], [0.817, 4.467, 19.423], [0.92, 9.123, 13.437], [7.898, 5.737, 15.496], [1.95, 8.563, 15.08], [5.963, 9.2, 17.682], [7.661, 2.79, 18.425], [8.593, 7.42, 14.423], [3.902, 4.006, 16.493], [6.173, 3.765, 14.812], [10.181, 8.822, 11.918], [5.039, 7.092, 15.552], [8.999, 10.405, 16.158], [0.668, 9.52, 19.823], [0.353, 4.087, 13.617], [9.152, 2.996, 15.199], [7.422, 2.395, 14.374], [2.402, 0.254, 15.964]]}, "run_times": ["melt and quench of 2 cells with the learned potential PET-MAD, 64 runs (168 atoms): 4,384 to 7,392 s each on 4 vCPUs (AMD EPYC).", "r²SCAN relaxation, 128 runs (168 atoms): 112 to 1,447 s each on 16 vCPUs (AMD EPYC, Intel Xeon).", "HSE06 single point, 4 runs (168 atoms): 461 to 690 s each on 16 vCPUs (AMD EPYC, Intel Xeon)."]}